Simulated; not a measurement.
{"formula": "Au3InGe", "space_group": "P2_1/m", "property": "band gap", "method": {"name": "HSE06, without phonons or spin–orbit coupling", "program": "dft", "known_error": "In our tests HSE06 closed several narrow gaps, of up to 0.3 eV, and an optical one of 0.75 eV. A zero can also be false where the real crystal has a lower symmetry."}, "values": {"band_gap_eV": 0.0, "band_gap_with_spin_orbit_eV": null}, "structure": {"cell": {"a": 5.047, "b": 7.094, "c": 5.742, "beta": 98.36}, "sites": [["Au", "2e", 0.0275, 0.25, 0.0488], ["Au", "4f", 0.3403, 0.551, 0.2906], ["In", "2e", 0.1365, 0.25, 0.5701], ["Ge", "2e", 0.5464, 0.25, 0.1324]], "relaxed_in": "r²SCAN", "starting_structure": "a calculated one from the Alexandria database"}, "ground_state": {"method": "r²SCAN", "program": "dft", "energy_above_hull_meV_per_atom": 97, "band_gap_eV": 0.0, "band_gap_with_spin_orbit_eV": 0.0, "magnetic_order": "none"}, "notes_on_the_results": {"notes": ["HSE06 with spin–orbit coupling wasn't run, since so plain a metal would have no gap with it either."]}, "run_times": {"this_property": ["HSE06 single point with band energies (10 atoms, 72 k-points, bands at 13 k-points): 59 s on 16 vCPUs (Intel Xeon)."]}}